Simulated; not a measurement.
{"formula": "Ba2Mg3H10", "space_group": "C2/m", "property": "lattice thermal conductivity", "of": {"temperature_K": 300}, "method": {"name": "the phonons' Boltzmann equation with three-phonon, four-phonon and isotope scattering, and wave-like tunnelling between branches, on forces from r²SCAN", "program": "The DFT code, phono3py 4.13 and FourPhonon 1.3, with our own scripts for the force constants", "known_error": "In our test of r²SCAN near 300 K on 44 crystals that are bonded in three dimensions, it lay typically 13% above single crystals' measured values and 50% above polycrystals', and one in ten was off by a factor of 2. None of those was a metal or a magnet, or held hydrogen."}, "notes": ["The crystal is taken as perfectly ordered, and any mixing of its elements on one kind of site, as in a solid solution, would usually lower the conductivity, and greatly if their masses differ widely.", "The conductivity is a mean over directions, for the perfect lattice as it is at 0 K, whether or not that survives to this temperature.", "The force constants were fitted to the forces in 70 randomly displaced supercells, with Born charges found by perturbation theory with r²SCAN.", "The strongest bonds set the cubic forces' share, which says little of a loosely held atom.", "The carriers' medians are weighted by the heat that each mode carries, and that of the free path needn't be the product of the other two. These medians follow whichever modes still carry the heat, so more scattering can raise them.", "Branches are counted from the lowest at each wavevector.", "The phonons' mesh has 210 wavevectors, and a listed mode's share of the heat is that of all its equivalent wavevectors together. The modes nearest Γ also stand for the longer waves that the mesh misses, so their shares, and those of the lowest frequencies, depend on the mesh.", "Tunnelling between branches is in the conductivity, and is left out of the shares of the heat and of the medians.", "Hydrogen's zero-point motion is large, and its effect on the force constants is left out. In our test, r²SCAN gave LiH 1.5 times its measured conductivity, and NaH 3 times a pressed pellet's.", "An element's sites are numbered in the order in which the structure lists them.", "Wavevectors q are in the reciprocal axes of the conventional cell.", "The remaining notes are on the crystal's structure and ground state.", "The gap in r²SCAN is typically 20 to 30% too narrow, by our tests."], "structure": {"cell": {"a": 17.936, "b": 5.835, "c": 7.836, "beta": 111.92}, "sites": [["Ba", "4i", 0.1149, 0, 0.7238], ["Ba", "4i", 0.215, 0, 0.3064], ["Mg", "4g", 0, 0.2457, 0], ["Mg", "4i", 0.3266, 0, 0.988], ["Mg", "4i", 0.4268, 0, 0.5547], ["H", "4e", 0.25, 0.25, 0], ["H", "4h", 0, 0.2811, 0.5], ["H", "4i", 0.0226, 0, 0.1804], ["H", "4i", 0.2671, 0, 0.7265], ["H", "4i", 0.3651, 0, 0.2552], ["H", "4i", 0.4771, 0, 0.8231], ["H", "8j", 0.1097, 0.2405, 0.0177], ["H", "8j", 0.1502, 0.2639, 0.4847]], "relaxed_in": "r²SCAN", "starting_structure": "a calculated one from the Materials Project"}, "values": {"conductivity_W_per_m_K": 4.1, "conductivity_by_axis_W_per_m_K": {"a": 4.1, "b": 5.4, "c": 3.0}, "principal_conductivities_W_per_m_K": [3.0, 4.1, 5.4], "isotopically_pure_conductivity_W_per_m_K": 4.5, "conductivity_in_100_nm_grains_W_per_m_K": 2.7, "conductivity_by_axis_within_one_100_nm_grain_W_per_m_K": {"a": 2.4, "b": 3.8, "c": 1.9}, "frequency_below_which_heat_is_carried_in_100_nm_grains_cm-1": {"50%": 56, "90%": 271}, "percent_of_heat_by_the_lowest_three_branches_in_100_nm_grains": 62, "lattice_thermal_diffusivity_mm2_per_s": 2.5, "isochoric_heat_capacity_MJ_per_m3_K": 1.66, "heat_carriers": {"median_free_path_nm": 65, "median_speed_km_per_s": 2.8, "median_lifetime_ps": 24, "percent_of_heat_capacity_that_carries_half_the_heat": 0.71}, "frequency_below_which_heat_is_carried_cm-1": {"50%": 46, "90%": 215}, "percent_of_heat_by_frequency_cm-1": {"0 to 50": 55, "50 to 100": 26, "100 to 150": 3, "150 to 200": 5, "200 to 250": 3, "250 to 300": 2, "300 to 350": 1, "over 350": 5}, "percent_of_heat_by_branch": {"1": 25, "2": 25, "3": 25, "4": 1, "5": 1, "6": 0, "7 to 90": 22}, "modes_that_carry_the_most_heat": [{"branch": 3, "at": "q = (1/3, 0, 0)", "equivalent_wavevectors": 2, "frequency_cm-1": 32, "speed_km_per_s": 4.5, "lifetime_ps": 66, "percent_of_heat": 5.2}, {"branch": 3, "at": "q = (1/3, 0, −1/5)", "equivalent_wavevectors": 2, "frequency_cm-1": 43, "speed_km_per_s": 4.4, "lifetime_ps": 34, "percent_of_heat": 3.5}, {"branch": 3, "at": "q = (1/3, 1/7, 0)", "equivalent_wavevectors": 4, "frequency_cm-1": 51, "speed_km_per_s": 4.0, "lifetime_ps": 24, "percent_of_heat": 3.4}, {"branch": 3, "at": "q = (0, 1/7, 0)", "equivalent_wavevectors": 2, "frequency_cm-1": 41, "speed_km_per_s": 4.5, "lifetime_ps": 27, "percent_of_heat": 3.0}, {"branch": 2, "at": "q = (1/3, 0, 0)", "equivalent_wavevectors": 2, "frequency_cm-1": 22, "speed_km_per_s": 3.1, "lifetime_ps": 72, "percent_of_heat": 2.7}, {"branch": 3, "at": "q = (0, 1/7, 1/5)", "equivalent_wavevectors": 4, "frequency_cm-1": 60, "speed_km_per_s": 3.9, "lifetime_ps": 21, "percent_of_heat": 2.7}, {"branch": 2, "at": "q = (1/3, 1/7, 0)", "equivalent_wavevectors": 4, "frequency_cm-1": 34, "speed_km_per_s": 3.0, "lifetime_ps": 30, "percent_of_heat": 2.3}, {"branch": 1, "at": "q = (0, 0, 1/5)", "equivalent_wavevectors": 2, "frequency_cm-1": 26, "speed_km_per_s": 3.0, "lifetime_ps": 44, "percent_of_heat": 2.1}], "heat_capacity_weighted_anharmonic_linewidth_percent_of_frequency": 2.4, "cubic_forces_at_classical_thermal_displacements_percent_of_harmonic": 21, "four_phonon_percent_of_heat_carrying_phonons_scattering": 8, "tunnelling_percent_of_conductivity": 8}, "ground_state": {"method": "r²SCAN", "program": "dft", "energy_above_hull_meV_per_atom": 0, "magnetic_order": "none"}, "notes_on_the_results": {"notes": ["The direction of the lowest principal value lies 6° from the normal to a and b.", "The conductivity would be 9% higher without four-phonon scattering, and 1% lower in the relaxation-time approximation.", "Our own correction for the longest sound waves, which phono3py's mesh samples poorly, gives 17% of the conductivity.", "The grains' walls are taken to scatter every phonon. The conductivity in grains includes 0.33 W/(m K) of tunnelling, which was calculated again with the walls' scattering added to the modes' widths. The values by axis within one grain include tunnelling.", "Tunnelling isn't calculated again for the mean values without four-phonon scattering and with one isotope of each element, but is held at 0.33 W/(m K).", "By the fitted force constants, the lowest optical mode at Γ is 74 cm⁻¹, with 97% of its kinetic energy on Ba (72% on Ba2 and 25% on Ba1); and the lowest mode of the waves that double the cell, at q = (1, 0, 1/2), is 37 cm⁻¹, with 87% of its kinetic energy on Ba (56% on Ba1 and 31% on Ba2) and 11% on Mg. Under 40 cm⁻¹ the fit can be off by tens of cm⁻¹, and can hide a weak instability. A mode can be low because its atoms are heavy, so these shares needn't show which atom is held most loosely.", "A separate calculation of its harmonic spectrum, by frozen waves, found no imaginary mode at its own wavevectors."]}, "run_times": {"this_property": ["Drawing of randomly displaced supercells: 4 s on 4 vCPUs (AMD EPYC).", "r²SCAN single point, 74 runs: from 7 s (120 atoms, 4 k-points) to 28 s (150 atoms, 9 k-points) on 16 vCPUs, summing to 18 min.", "r²SCAN DFPT permittivity and Born charges with their ground state (30 atoms, 24 k-points, further k-points of its own for the field's response): 23 s on 16 vCPUs (AMD EPYC).", "phono3py and FourPhonon, phonon Boltzmann transport with three-phonon scattering and randomly sampled four-phonon processes, after a fit of force constants to given forces (30 atoms, 210 three-phonon q-points): 14 min on 16 vCPUs (AMD EPYC).", "Together these used 8.8 vCPU-hours."]}}